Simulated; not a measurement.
{"material": "monolayer MoTe₂ on Rh(111)", "family": "contacts to monolayer semiconductors", "design": {"channel": "MoTe2", "contact": "Rh", "face": null}, "system": "monolayer MoTe₂ on Rh(111)", "channel": "MoTe₂", "contact": "Rh", "contact_structure": "fcc", "contact_face": "(111)", "method": "One unstrained sheet on a slab of the contact, relaxed in r²SCAN+rVV10 by our DFT code, with 0.1 eV of Gaussian smearing, from a structure that the learned potential PET-MAD had chosen and relaxed. The free sheet's HSE06 band edges, with spin–orbit shifts from r²SCAN in VASP, are placed by the electrostatic potential at the sheet's innermost atoms. The values are the cells' weighted mean.", "check_against_measurements": {"summary": "Against published spectra of 18 monolayers on clean conductors (such as those of Bruix et al.), hole barriers were 0.20 eV off (root mean square, and 0.64 at worst), and the change from one channel to another 0.13 eV off, while three monolayer transistors' electron barriers (Xing et al. and Liu et al.) were 0.16 to 0.63 eV under the calculated ones. The change from one contact to another is much less sure: in those spectra it was 0.23 eV off, no better than predicting no change (0.20), and in devices, mostly of thicker flakes that were calculated as one sheet, it was 0.34 eV off against 0.42, a gain that rests on one laboratory's series, with only 5 of 14 large calculated changes measured at half their size or more. One more measured contact gave no result, as its relaxation didn't settle. A later comparison, with one spectrum each of MoSSe, WSSe, PtTe₂, phosphorene, arsenene and PbI₂ (such as that of Sakano et al.), was worse: their hole barriers were 0.38 eV off (0.73 for phosphorene), and a change of channel 0.41 eV, against 0.73 for predicting none. Beyond those, only the dichalcogenides of Mo and W, PtSe₂, InSe and GaSe were compared. The other properties, the metallic compounds and most of the other contacts weren't.", "properties": {"electron barrier": {"bar": "missed, with an error of 0.23 eV in a change of contact in spectra, against 0.20 for predicting no change, though it met the bar in devices and, over all the spectra, for a change of channel", "least_change_taken_as_resolved": "0.45 eV"}, "hole barrier": {"bar": "missed, with an error of 0.23 eV in a change of contact in spectra, against 0.20 for predicting no change, though it met the bar in devices and, over all the spectra, for a change of channel", "least_change_taken_as_resolved": "0.45 eV"}}, "failed": {"a barrier's change between two contacts, against spectra": "an error in a change of 0.23 eV, against a bar of 0.40 and 0.20 for predicting no change, though it beat that against devices"}}, "limits": "This is an ideal, clean and static contact to an undoped sheet, unlike a metal that is evaporated straight onto one. The free sheet's edges are moved rigidly, which leaves out the contact's screening of the gap and the mixing of their states. Barriers read from transistors can be far lower. Only Fe, Co and Ni have spin, and no charge density wave is looked for. The sheet can shift one thin slab's work function by up to about 0.3 eV.", "caution": "Some of these results are doubtful; see the notes after them.", "definitions": "The electron barrier is the sheet's conduction edge less the Fermi level, and the hole barrier the Fermi level less its valence edge. The spacing is between the two facing planes of atoms. The work of separation parts the two without letting either relax.", "free_sheet": {"lattice_A": [3.539, 3.539], "ionisation_energy_eV": 5.079, "electron_affinity_eV": 3.703}, "values": {"electron_barrier_eV": 0.802, "hole_barrier_eV": 0.574, "work_function_of_slab_underside_eV": 5.243, "vacuum_level_change_on_adding_sheet_eV": -0.83, "rigid_work_of_separation_J_per_m2": 1.693, "spacing_between_outer_planes_A": 2.404}, "cells": [{"contact_thickness": "4 planes", "contact_strains": [-0.0011, -0.0011], "area_A2": 43.38, "weight": 0.5, "values": {"electron_barrier_eV": 0.809, "hole_barrier_eV": 0.567, "work_function_of_slab_underside_eV": 5.224, "vacuum_level_change_on_adding_sheet_eV": -0.801, "rigid_work_of_separation_J_per_m2": 1.698, "spacing_between_outer_planes_A": 2.402}, "largest_force_eV_per_A": 0.008, "structure_from_learned_potential": {"cell_A": [[7.078, 0.0, 0.0], [-3.539, 6.129, 0.0], [0.0, 0.0, 26.577]], "symbols": ["Mo", "Te", "Te", "Mo", "Te", "Te", "Mo", "Te", "Te", "Mo", "Te", "Te", "Rh", "Rh", "Rh", "Rh", "Rh", "Rh", "Rh", "Rh", "Rh", "Rh", "Rh", "Rh", "Rh", "Rh", "Rh", "Rh", "Rh", "Rh", "Rh", "Rh", "Rh", "Rh", "Rh", "Rh", "Rh", "Rh", "Rh", "Rh"], "positions_A": [[1.238, 4.564, 17.777], [1.285, 6.582, 19.568], [1.27, 6.601, 15.909], [-0.504, 7.534, 17.776], [-0.486, 9.635, 19.522], [-0.486, 9.636, 16.079], [4.876, 4.553, 17.776], [4.811, 6.566, 19.577], [4.803, 6.546, 15.898], [3.057, 7.59, 17.762], [3.063, 9.625, 19.571], [3.084, 9.631, 15.906], [-0.001, -0.005, 13.506], [2.528, 0.879, 13.508], [0.509, 2.633, 13.509], [-1.519, 4.38, 13.508], [5.048, 1.755, 13.509], [3.032, 3.504, 13.523], [1.009, 5.254, 13.509], [2.528, 4.962, 11.322], [-2.022, 5.838, 11.322], [-0.505, 1.459, 11.322], [4.55, 3.211, 11.322], [4.044, 0.584, 11.322], [2.022, 2.335, 11.322], [0.0, 4.086, 11.322], [1.517, 3.794, 9.155], [4.044, 4.67, 9.155], [5.561, 0.292, 9.155], [3.539, 2.043, 9.155], [-0.505, 5.546, 9.155], [1.011, 1.168, 9.155], [-1.011, 2.919, 9.155], [0.505, 2.627, 7.0], [3.033, 3.502, 7.0], [1.011, 5.254, 7.0], [2.528, 0.876, 7.0], [-1.517, 4.378, 7.0], [3.539, 6.129, 7.0], [5.055, 1.751, 7.0]]}, "structure_after_dft": {"cell_A": [[7.078, 0.0, 0.0], [-3.539, 6.129, 0.0], [0.0, 0.0, 26.577]], "symbols": ["Mo", "Te", "Te", "Mo", "Te", "Te", "Mo", "Te", "Te", "Mo", "Te", "Te", "Rh", "Rh", "Rh", "Rh", "Rh", "Rh", "Rh", "Rh", "Rh", "Rh", "Rh", "Rh", "Rh", "Rh", "Rh", "Rh", "Rh", "Rh", "Rh", "Rh", "Rh", "Rh", "Rh", "Rh", "Rh", "Rh", "Rh", "Rh"], "positions_A": [[1.231, 4.554, 17.727], [1.277, 6.578, 19.528], [1.27, 6.596, 15.869], [-0.504, 7.54, 17.728], [-0.498, 9.633, 19.489], [-0.498, 9.632, 16.053], [4.856, 4.546, 17.727], [4.8, 6.567, 19.529], [4.787, 6.552, 15.866], [3.042, 7.59, 17.719], [3.046, 9.624, 19.529], [3.066, 9.62, 15.868], [0.013, -0.008, 13.514], [2.516, 0.875, 13.504], [0.507, 2.642, 13.513], [-1.509, 4.368, 13.504], [5.042, 1.744, 13.512], [3.034, 3.503, 13.534], [1.016, 5.265, 13.504], [2.528, 4.962, 11.325], [-2.022, 5.838, 11.325], [-0.505, 1.459, 11.325], [4.55, 3.211, 11.325], [4.044, 0.584, 11.325], [2.022, 2.335, 11.325], [0.0, 4.086, 11.325], [1.517, 3.794, 9.169], [4.044, 4.67, 9.169], [5.561, 0.292, 9.169], [3.539, 2.043, 9.169], [-0.505, 5.546, 9.169], [1.011, 1.168, 9.169], [-1.011, 2.919, 9.169], [0.505, 2.627, 7.02], [3.033, 3.502, 7.02], [1.011, 5.254, 7.02], [2.528, 0.876, 7.02], [-1.517, 4.378, 7.02], [3.539, 6.129, 7.02], [5.055, 1.751, 7.02]]}}, {"contact_thickness": "5 planes", "contact_strains": [-0.0011, -0.0011], "area_A2": 43.38, "weight": 0.5, "values": {"electron_barrier_eV": 0.795, "hole_barrier_eV": 0.581, "work_function_of_slab_underside_eV": 5.262, "vacuum_level_change_on_adding_sheet_eV": -0.859, "rigid_work_of_separation_J_per_m2": 1.688, "spacing_between_outer_planes_A": 2.407}, "largest_force_eV_per_A": 0.013, "structure_from_learned_potential": {"cell_A": [[7.078, 0.0, 0.0], [-3.539, 6.129, 0.0], [0.0, 0.0, 28.78]], "symbols": ["Mo", "Te", "Te", "Mo", "Te", "Te", "Mo", "Te", "Te", "Mo", "Te", "Te", "Rh", "Rh", "Rh", "Rh", "Rh", "Rh", "Rh", "Rh", "Rh", "Rh", "Rh", "Rh", "Rh", "Rh", "Rh", "Rh", "Rh", "Rh", "Rh", "Rh", "Rh", "Rh", "Rh", "Rh", "Rh", "Rh", "Rh", "Rh", "Rh", "Rh", "Rh", "Rh", "Rh", "Rh", "Rh"], "positions_A": [[3.254, 2.811, 19.981], [3.299, 4.829, 21.775], [3.284, 4.847, 18.112], [1.512, 5.781, 19.981], [1.53, 7.881, 21.726], [1.529, 7.883, 18.282], [6.89, 2.799, 19.981], [6.825, 4.812, 21.78], [6.817, 4.792, 18.105], [5.069, 5.836, 19.967], [5.077, 7.872, 21.774], [5.1, 7.876, 18.113], [-0.008, 0.003, 15.712], [2.531, 0.882, 15.711], [0.503, 2.628, 15.71], [-1.517, 4.372, 15.708], [5.054, 1.752, 15.727], [3.031, 3.502, 15.71], [1.011, 5.256, 15.709], [2.528, 4.962, 13.534], [-2.022, 5.838, 13.534], [-0.505, 1.459, 13.534], [4.55, 3.211, 13.534], [4.044, 0.584, 13.534], [2.022, 2.335, 13.534], [0.0, 4.086, 13.534], [1.517, 3.794, 11.336], [4.044, 4.67, 11.336], [5.561, 0.292, 11.336], [3.539, 2.043, 11.336], [-0.505, 5.546, 11.336], [1.011, 1.168, 11.336], [-1.011, 2.919, 11.336], [0.505, 2.627, 9.152], [3.033, 3.502, 9.152], [1.011, 5.254, 9.152], [2.528, 0.876, 9.152], [-1.517, 4.378, 9.152], [3.539, 6.129, 9.152], [5.055, 1.751, 9.152], [-0.505, 1.459, 7.0], [2.022, 2.335, 7.0], [0.0, 4.086, 7.0], [-2.022, 5.838, 7.0], [4.55, 3.211, 7.0], [2.528, 4.962, 7.0], [4.044, 0.584, 7.0]]}, "structure_after_dft": {"cell_A": [[7.078, 0.0, 0.0], [-3.539, 6.129, 0.0], [0.0, 0.0, 28.78]], "symbols": ["Mo", "Te", "Te", "Mo", "Te", "Te", "Mo", "Te", "Te", "Mo", "Te", "Te", "Rh", "Rh", "Rh", "Rh", "Rh", "Rh", "Rh", "Rh", "Rh", "Rh", "Rh", "Rh", "Rh", "Rh", "Rh", "Rh", "Rh", "Rh", "Rh", "Rh", "Rh", "Rh", "Rh", "Rh", "Rh", "Rh", "Rh", "Rh", "Rh", "Rh", "Rh", "Rh", "Rh", "Rh", "Rh"], "positions_A": [[3.248, 2.799, 19.928], [3.296, 4.822, 21.727], [3.29, 4.839, 18.07], [1.518, 5.786, 19.928], [1.521, 7.88, 21.689], [1.52, 7.88, 18.254], [6.873, 2.797, 19.928], [6.82, 4.818, 21.729], [6.809, 4.803, 18.068], [5.06, 5.837, 19.917], [5.062, 7.871, 21.727], [5.08, 7.869, 18.07], [-0.017, -0.006, 15.71], [2.532, 0.894, 15.71], [0.513, 2.617, 15.7], [-1.503, 4.366, 15.71], [5.056, 1.751, 15.734], [3.038, 3.514, 15.7], [0.999, 5.252, 15.7], [2.528, 4.962, 13.531], [-2.022, 5.838, 13.531], [-0.505, 1.459, 13.531], [4.55, 3.211, 13.531], [4.044, 0.584, 13.531], [2.022, 2.335, 13.531], [0.0, 4.086, 13.531], [1.517, 3.794, 11.345], [4.044, 4.67, 11.345], [5.561, 0.292, 11.345], [3.539, 2.043, 11.345], [-0.505, 5.546, 11.345], [1.011, 1.168, 11.345], [-1.011, 2.919, 11.345], [0.505, 2.627, 9.172], [3.033, 3.502, 9.172], [1.011, 5.254, 9.172], [2.528, 0.876, 9.172], [-1.517, 4.378, 9.172], [3.539, 6.129, 9.172], [5.055, 1.751, 9.172], [-0.505, 1.459, 7.022], [2.022, 2.335, 7.022], [0.0, 4.086, 7.022], [-2.022, 5.838, 7.022], [4.55, 3.211, 7.022], [2.528, 4.962, 7.022], [4.044, 0.584, 7.022]]}}], "notes_on_the_results": {"notes": ["the sheet is chemically bound, by over 1 J/m², so mixed states may lie in its gap, and the barriers only say where the free sheet's edges would lie"]}, "run_times": ["starting structure from the learned potential PET-MAD, 2 runs (40 to 47 atoms): 42 to 45 s each on 16 vCPUs (Intel Xeon).", "r²SCAN+rVV10 relaxation in our DFT code, 2 runs (40 to 47 atoms): 246 to 469 s each on 16 vCPUs (Intel Xeon).", "r²SCAN+rVV10 single point in our DFT code, 2 runs (40 to 47 atoms): 105 to 394 s each on 16 vCPUs (AMD EPYC).", "r²SCAN+rVV10 single points on the whole and its two parts in our DFT code, 2 runs (40 to 47 atoms): 67 to 72 s each on 16 vCPUs (AMD EPYC, Intel Xeon)."]}